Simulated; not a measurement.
{"formula": "Bi3Se2S2", "space_group": "C2/m", "property": "plasma frequency and Fermi velocity", "method": {"name": "r²SCAN+rVV10", "program": "The DFT code and BoltzTraP2 26.3.1", "known_error": "In our tests on 28 metals, its plasma frequencies missed the measured ones by 13% in the median and were mostly too high, most of all in the magnets Fe and FeSn, at 1.7 and 2.6 times the measured."}, "notes": ["BoltzTraP2 interpolated the bands from 783 irreducible k-points. The sums over the Fermi surface are at 300 K, without spin–orbit coupling. The plasma frequency is Drude's, unscreened. All electrons are taken to have one mean free path λ, which isn't calculated. Correlations that make electrons heavier are left out."], "values": {"plasma_frequency_eV": 3.04, "rms_fermi_velocity_1e5_m_per_s": 5.22, "resistivity_times_mean_free_path_1e-16_ohm_m2": 30.6, "lowest_plasma_frequency_eV": 1.47, "highest_plasma_frequency_eV": 4.46, "resistivity_times_mean_free_path_along_best_axis_1e-16_ohm_m2": 15.9, "resistivity_times_mean_free_path_along_worst_axis_1e-16_ohm_m2": 95.4}, "structure": {"cell": {"a": 15.327, "b": 4.404, "c": 6.86, "beta": 117.63}, "sites": [["Bi", "2a", 0, 0, 0], ["Bi", "4i", 0.2707, 0, 0.2858], ["Se", "4i", 0.3721, 0, 0.0118], ["S", "4i", 0.1331, 0, 0.4567]], "relaxed_in": "r²SCAN+rVV10", "starting_structure": "a calculated one from the Alexandria database"}, "ground_state": {"method": "r²SCAN+rVV10", "program": "dft", "energy_above_hull_meV_per_atom": 134, "magnetic_order": "none"}, "notes_on_the_results": {"notes": ["The plasma frequency is 4.46 eV along b, 2.38 at 14° from the normal to the bc plane and 1.47 at 14° from c, with a root mean square of 3.04. On their own k-mesh, these sums have 0.38 states per eV and atom at the Fermi level.", "The resistivity times λ is 15.9 × 10⁻¹⁶ Ω m² along b, 40.5 at 18° from the normal to the bc plane and 95.4 at 18° from c, with a harmonic mean of 30.6."]}, "run_times": {"this_property": ["r²SCAN+rVV10 single point with band energies, 5 runs (7 atoms, 243 k-points): from 8 s (bands at 112 k-points) to 20 s (bands at 783 k-points) on 16 vCPUs (AMD EPYC), summing to 67 s.", "BoltzTraP2, band interpolation and Boltzmann transport, 3 runs (7 atoms, 3 bands): from 4 s (112 irreducible k-points) to 5 s (783 irreducible k-points) on 4 vCPUs (AMD EPYC), summing to 13 s.", "Together these used 19 vCPU-minutes."]}}